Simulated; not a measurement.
{"property": "how strain changes a hop's barrier", "host": "quartz-type GeO2", "formula": "GeO2", "defect": "an interstitial Fe", "symbol": "Fe_i", "method": "Plane-wave PAW DFT, in a supercell of 126 sites with one k-point away from Γ, Gaussian smearing of 0.01 eV and no symmetry, at 0 K and without vibrations, dispersion or spin–orbit coupling. The starts are the lowest form and the highest saddle of the lowest path for long-range travel that a search with elastic bands had found in r²SCAN, without strain and with an older build. r²SCAN relaxed the atoms to 0.005 eV/Å without strain, and to 0.01 at each strain of the series. The saddle, to twice those forces, came from a minimum-mode search that tested its curvature and order once but not its ends, and was mostly followed by relaxations across that mode and our own Newton steps along it. HSE06 and PBEsol each moved the atoms again, without strain. Each method has its own lattice and elastic constants, and its cutoff's middle is 570 eV in r²SCAN, 510 eV in HSE06 and 510 eV in PBEsol. Each relaxed cell was searched for lower electronic states, with an open shell's net spin held. A strained one starts from the unstrained structure and magnetic order, so another form may come lower under strain. Dipoles come from the stress less the perfect supercell's, averaged over the defect's own symmetry. Charged formation energies have Kumagai and Oba's correction, with r²SCAN's static permittivity and its slope in the strain. Their dipoles take the band edge's own slope, in place of the program's estimated offset. A barrier is a plain difference of energies.", "known_error": "This kind missed its check against measurements. The main methods missed five measured migration volumes, all small, by 93% of their mean size on average. Only one was in a host with a gap, germanium, where r²SCAN has the right sign but over twice the size. No saddle's anisotropy was checked. A migration volume can depend on the supercell's size, mostly in oxides and Ge. In r²SCAN a larger supercell changed 13 of 77 migration volumes by over 10% and 0.5 Å³, with a median of 19% among those. Ten of them were among the 32 in oxides, and two among the five in Ge.", "definitions": "Strain and stress are positive in tension. The conventional cell's a lies along x and its b in the plane of x and y, and tensors are listed as xx, yy, zz, yz, xz and xy. The elastic dipole is minus the formation energy's slope in the strain, with the atoms' chemical potentials fixed. The relaxation volume is that energy's slope in the pressure, where 1 Å³ is 6.24 meV/GPa. It's the crystal's change of volume at a fixed number of sites. An atom's listed neighbours are only its nearest, and may leave out bonds that are over about a tenth longer. A charged defect's values depend on where its electrons go, and have the Fermi level tied to the valence band's top unless they name the conduction band. Where a strain splits either edge, dipoles and slopes take its mean. The barrier is the saddle's energy over the lowest form's, which needn't lie beside it, and leaves out the defect's formation. The migration dipole is the saddle's less the mean over the lowest form's orientations, and a positive migration volume means that pressure raises the barrier. Under biaxial strain the crystal is a film on the named plane with a free face, and under uniaxial stress a bar along the named direction with free sides, both by linear elasticity. Slopes are for the printed orientation under each equivalent plane or direction. The series takes at each sign the one that lowers the energy most, as if the defect could turn, and does so for the form and the saddle separately, so it gives the easiest copy of this hop, which needn't be enough for long-range travel. The barrier's slopes hold only while a strain splits the lowest form's orientations by less than kT.", "notes": ["Another form lay within 0.15 eV of the lowest, and could fall below it under strain.", "Another path's top lay within 0.15 eV of this saddle, and could come lower under strain.", "This charge needn't be the stable one at a given Fermi level.", "Without strain, one such path runs only along one line, or any equivalent one, and the search found none as low that spreads further.", "All the methods share a supercell and k-point that needn't have the host's symmetry. Where an unpaired electron has nearly equal orbitals to choose from, that can pick one or turn the dipole."], "host_crystal": {"space_group": "P3_121", "a_b_c_Å": {"r²SCAN": [4.987, 4.987, 5.675], "HSE06": [5.066, 5.066, 5.698], "PBEsol": [4.989, 4.989, 5.691]}, "volume_per_atom_Å3": {"r²SCAN": 13.58, "HSE06": 14.07, "PBEsol": 13.63}, "bulk_modulus_GPa": {"r²SCAN": 40, "HSE06": 37, "PBEsol": 36}, "elastic_constants_in_r²SCAN_GPa": {"C11": 62, "C12": 24, "C13": 25, "C33": 111, "C44": 34, "C66": 19}, "band_gap_eV": {"r²SCAN": 4.22, "HSE06": 5.51, "PBEsol": 3.38}, "gap_under_pressure_meV_per_GPa": {"r²SCAN": 41.7, "HSE06": 56.0, "PBEsol": 31.1}}, "lowest_form": {"charge": 2, "net_spin_μB": 4, "structure_in_r²SCAN": {"point_group_within_0.04_Å": "1", "in_words": "One Fe lies between the sites, with 5 O at 1.99 to 2.23 Å. The host's other largest moves are O by 0.38 Å and O by 0.36 Å. The largest moments, in μB, are 3.61 on Fe.", "nearest_atoms_Å": ["Fe 0.00 0.00 0.00", "O -1.08 -1.65 -0.24", "O 2.03 0.17 0.50", "O -1.31 1.18 -1.23", "O -0.30 1.68 1.38", "O 1.07 0.51 -1.89"]}, "Bader_charges_and_volumes_in_r²SCAN": "Fe +1.45 e and 10.4 Å³; the perfect host's Ge +2.56 e and 7.6 Å³; the perfect host's O -1.28 e and 16.6 Å³", "elastic_dipole_eV": {"r²SCAN": [2.2, -1.1, 2.3, -0.2, -0.2, 1.7], "HSE06": [1.3, -2.0, 1.0, -0.3, -0.5, 1.8], "PBEsol": [1.9, -1.1, 2.2, -0.1, -0.1, 1.1]}, "relaxation_volume_Å3": {"r²SCAN": 3.3, "HSE06": -0.4, "PBEsol": 3.2}, "relaxation_volume_with_the_Fermi_level_at_the_conduction_band_Å3": {"r²SCAN": 16.7, "HSE06": 17.5, "PBEsol": 13.2}}, "saddle": {"charge": 2, "net_spin_μB": 4, "structure_in_r²SCAN": {"point_group_within_0.04_Å": "1", "in_words": "One Fe lies between the sites, with 2 O at 1.97 Å and 2 O at 2.22 to 2.31 Å. The host's other largest moves are O by 0.47 Å, O by 0.41 Å, Ge by 0.36 Å and Ge by 0.35 Å. The largest moments, in μB, are 3.62 on Fe.", "nearest_atoms_Å": ["Fe 0.00 0.00 0.00", "O 1.48 -1.25 -0.34", "O -1.80 0.63 0.49", "O 1.35 1.14 -1.35", "O 0.36 1.72 1.50", "O -1.43 -0.40 -1.88", "O 0.43 -1.48 2.06", "Ge 2.64 -0.02 -0.97", "Ge -1.29 2.25 1.12"]}, "Bader_charges_and_volumes_in_r²SCAN": "Fe +1.46 e and 11.3 Å³", "elastic_dipole_eV": {"r²SCAN": [3.9, 0.9, 1.8, 0.8, -1.8, -2.2], "HSE06": [3.4, 0.7, 0.5, 0.5, -1.5, -1.9], "PBEsol": [3.5, 0.8, 1.6, 0.7, -1.7, -1.9]}, "relaxation_volume_Å3": {"r²SCAN": 9.3, "HSE06": 7.6, "PBEsol": 9.2}, "relaxation_volume_with_the_Fermi_level_at_the_conduction_band_Å3": {"r²SCAN": 22.7, "HSE06": 25.6, "PBEsol": 19.2}}, "hop": {"largest_moves_between_its_ends": "Fe by (-0.2, 0.1, -1.9) Å", "barrier_eV": {"r²SCAN": 0.11, "HSE06": 0.03, "PBEsol": 0.2}, "migration_dipole_eV": {"r²SCAN": [3.4, 0.4, -0.5, 0.8, -1.8, -2.2], "HSE06": [3.8, 1.0, -0.5, 0.5, -1.5, -1.9], "PBEsol": [3.1, 0.4, -0.5, 0.7, -1.7, -1.9]}, "migration_volume_Å3": {"r²SCAN": 5.9, "HSE06": 8.0, "PBEsol": 6.0}, "slopes_of_the_barrier": {"meV_per_%_of_biaxial_strain": {"(0 0 1)": {"r²SCAN": -40, "HSE06": -51, "PBEsol": -37}}, "meV_per_%_of_strain_under_uniaxial_stress": {"[1 0 0]": {"r²SCAN": -34, "HSE06": -37, "PBEsol": -30}, "[1 1 0]": {"r²SCAN": 22, "HSE06": 12, "PBEsol": 19}, "[0 1 0]": {"r²SCAN": -29, "HSE06": -32, "PBEsol": -26}}}, "classical_rates_with_an_assumed_prefactor_of_1e13_per_s": {"at_400_°C": "A method's barrier is under 3 kT, so such a rate doesn't apply."}}, "agreement_of_the_methods": "Each of the defect's volumes and slopes has 3 methods. Of the 9 that aren't close to zero, they differ on the sign of 1 (the volume of the lowest form), and their range is a median 25% of the largest size.", "series_in_r²SCAN": {"hydrostatic_pressure": {"volume_change_%": [-1.5, 0.0, 1.5], "pressure_GPa": [0.62, 0.0, -0.58], "lowest_form": {"mean_distance_from_Fe_to_its_4_nearest_O_Å": [2.098, 2.107, 2.117]}, "saddle": {"mean_distance_from_Fe_to_its_2_nearest_O_Å": [1.965, 1.966, 1.966]}, "barrier_eV": [0.134, 0.113, 0.09]}, "biaxial_strain_on_(0 0 1)": {"strain_%": [-2.0, -1.0, 0.0, 1.0, 2.0], "stress_GPa": [-1.6, -0.77, 0.0, 0.72, 1.4], "volume_change_per_unit_strain": 1.54, "lowest_form": {"mean_distance_from_Fe_to_its_4_nearest_O_Å": [2.083, 2.095, 2.107, 2.121, 2.135]}, "saddle": {"mean_distance_from_Fe_to_its_2_nearest_O_Å": [1.958, 1.962, 1.966, 1.969, 1.973]}, "barrier_eV": [0.181, 0.15, 0.113, 0.07, 0.021]}, "uniaxial_stress_along_[1 0 0]_unless_another_is_named": {"strain_%": [-1.0, 0.0, 1.0], "stress_GPa": [-0.51, 0.0, 0.51], "volume_change_per_unit_strain": 0.52, "lowest_form": {"direction": ["[0 1 0]", null, "[1 0 0]"], "mean_distance_from_Fe_to_its_4_nearest_O_Å": [2.108, 2.107, 2.112]}, "saddle": {"direction": ["[1 1 0]", null, "[1 0 0]"], "mean_distance_from_Fe_to_its_2_nearest_O_Å": [1.97, 1.966, 1.97]}, "barrier_eV": [0.12, 0.113, 0.1]}}, "run_times": ["r²SCAN relaxation and search for lower states of the perfect supercell, in the DFT code (126 atoms): 163 s on 8 vCPUs (AMD EPYC).", "r²SCAN relaxation and search for lower states, in the DFT code (127 atoms): 785 s on 8 vCPUs (AMD EPYC 9755).", "r²SCAN relaxations and searches for lower states under strain of the perfect supercell, in the DFT code, 5 runs (126 atoms): 282 to 510 s each on 8 vCPUs (AMD EPYC).", "r²SCAN relaxations and searches for lower states under strain, in the DFT code (127 atoms): 3,474 s on 8 vCPUs (AMD EPYC 9755).", "r²SCAN saddle search and search for lower states, in the DFT code (127 atoms): 3,709 s on 8 vCPUs (AMD EPYC 9755).", "r²SCAN saddle searches and searches for lower states under strain, in the DFT code (127 atoms): 3,122 s on 8 vCPUs (AMD EPYC 9755).", "HSE06 relaxation and search for lower states of the perfect supercell, in the DFT code (126 atoms): 28 s on one H200.", "HSE06 relaxation and search for lower states, in the DFT code (127 atoms): 60 s on one H100.", "HSE06 saddle search and search for lower states, in the DFT code (127 atoms): 35 s on one H100.", "PBEsol relaxation and search for lower states of the perfect supercell, in the DFT code (126 atoms): 83 s on 8 vCPUs (AMD EPYC).", "PBEsol relaxation and search for lower states, in the DFT code (127 atoms): 224 s on 8 vCPUs (AMD EPYC 9755).", "PBEsol saddle search and search for lower states, in the DFT code (127 atoms): 214 s on 8 vCPUs (AMD EPYC 9755)."]}